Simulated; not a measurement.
{"formula": "AcMn3Ga4O12", "space_group": "Im-3", "property": "magnetic ordering temperature, exchange couplings and magnons", "method": {"name": "r²SCAN+U (U = 1.7 eV on Mn) fit to collinear orders' energies, with a classical Monte Carlo", "program": "The DFT code and UppASD 6.0.2", "known_error": "On oxides and fluorides with a U it was mostly too low, and came within a quarter of the measured ordering temperature for 7 of 9 in our first test but only 1 of 11 in a second, where it gave 0.1 to 2 times the measured one, and it was far too high for a ferromagnetic iodide."}, "notes": ["The couplings are from the energies of collinear orders, with the relaxed crystal held. 12 runs were made, in cells of up to 40 atoms. The k-meshes have 27 to 64 points.", "The magnons are from linear spin-wave theory without anisotropy.", "The Curie–Weiss temperature is much rougher than an ordering temperature, and can have the wrong sign where couplings compete.", "A coupling's neighbours are the number of such pairs that an atom of its first site has, on average.", "With the same couplings, quantum spins S would have mean-field and Curie–Weiss temperatures (S + 1)/S times as large as these classical ones.", "With a U the couplings and magnons may still be too strong. Classical spins order too low, which can hide that in the temperature.", "The values leave out spin–orbit coupling.", "The remaining notes are on the crystal's structure and ground state.", "In our tests on oxides, the gap in r²SCAN with a U missed measured ones by 0.5 eV on average, and was about as often too wide as too narrow.", "r²SCAN+U can choose the wrong magnetic order, or give one to a crystal that really has none."], "values": {"neel_temperature_K": 29, "mean_field_temperature_K": 56, "curie_weiss_temperature_K": -85, "model_keeps_the_order": true, "magnon_bandwidth_meV": 7.6, "fastest_magnon_speed_km_per_s": 2.2, "mean_spins_with_what_they_induce_μB": {"Mn": 4.0}, "chief_couplings": [{"pair": "Mn–Mn", "distance_Å": 3.73, "neighbours": 4, "spins": "opposed", "J_meV": -4.55}, {"pair": "Mn–Mn", "distance_Å": 5.27, "neighbours": 8, "spins": "parallel", "J_meV": -0.38}, {"pair": "Mn–Mn", "distance_Å": 7.46, "neighbours": 2, "spins": "parallel", "J_meV": -0.29}]}, "structure": {"cell": {"a": 7.456}, "sites": [["Mn", "6b", 0, 0.5, 0.5], ["Ga", "8c", 0.25, 0.25, 0.25], ["Ac", "2a", 0, 0, 0], ["O", "24g", 0, 0.1781, 0.3119]], "relaxed_in": "r²SCAN+U (U = 1.7 eV on Mn)", "starting_structure": "a calculated one from the Alexandria database"}, "ground_state": {"method": "r²SCAN+U", "program": "dft", "energy_above_hull_meV_per_atom": 23, "magnetic_order": "antiferromagnetic"}, "notes_on_the_results": {"notes": ["They are fitted to E = −Σ J e·e over pairs of unit vectors, so a positive J favours parallel spins. There are 6 couplings, out to 7.5 Å, which take in those of longer bonds. Of the couplings, 3 are too small to tell from none, and taken as none. The fit misses the energies by 0.14 meV per spin, where those energies span 18 meV per spin.", "All of one atom's couplings add up to: Mn +14.6 meV. In such a sum each counts as positive where it favours this order. In the model, parallel spins lie 18 meV per spin above this order, with the structure held.", "In the model this order is stable against every small turn, so no spiral, canting or other order lies lower."]}, "run_times": {"this_property": ["r²SCAN+U single point, 4 runs (spin-polarised): from 15 s (20 atoms, 4×4×4 k-mesh) to 28 s (40 atoms, 3×3×3 k-mesh) on 4 vCPUs (AMD EPYC), summing to 89 s.", "r²SCAN+U single point, 8 runs (40 atoms, spin-polarised): from 23 s (3×3×3 k-mesh) to 42 s (30 k-points) on 16 vCPUs, summing to 4.1 min.", "UppASD, classical Heisenberg Monte Carlo temperature scan with the model's ground state and spin waves (6 spins and 42 couplings per cell, supercells of some thousands of spins): 24 s on 16 vCPUs (AMD EPYC).", "Together these used 78 vCPU-minutes."]}}